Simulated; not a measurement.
{"formula": "CsTa3O6(SeO3)2", "space_group": "P-3m1", "property": "an insulator's band gap by Slater's half-occupation idea, a semilocal stand-in for GW", "method": {"name": "the DFT-1/2 method, starting from the crystal as relaxed in r²SCAN", "program": "VASP 6.6.1; Quantum ESPRESSO 7.5 for the free atoms' tabulated potentials", "run_in": "PBEsol-1/2", "in_general": "Ferreira, Marques and Teles's method (2008) adds to PBEsol the change in an atom's potential on losing half an electron, cut off to give the widest gap. It is self-consistent, without spin–orbit coupling. Against Tran and Blaha's measured gaps (2017), ours average 0.3 eV too wide for 32 semiconductors (at worst 1.0), and too narrow for five wide-gap oxides (0.5), seven wide-gap halides (1.0), and copper(I) oxide and halides (0.9). Quantum ESPRESSO's atomic code gives that change in the potential, and VASP the levels. Our own scripts trim the change, add it to the PAW data, choose the shells and radii, and find the band edges.", "caveats": ["Its base functional and its rule for d shells were kept here partly because the alternatives overshot measured gaps further, and this crystal may have been among those compared."]}, "caution": "Some of these results are doubtful; see the notes after them.", "structure": {"cell": {"a": 5.549, "c": 10.662}, "sites": [["Cs", "1a", 0, 0, 0], ["Ta", "1b", 0, 0, 0.5], ["Ta", "2d", "1/3", "2/3", 0.3016], ["Se", "2d", "1/3", "2/3", 0.7501], ["O", "6i", 0.1658, 0.8342, 0.3918], ["O", "6i", 0.4925, 0.5075, 0.8233]], "relaxed_in": "r²SCAN", "starting_structure": "a measured one from the Crystallography Open Database"}, "values": {"band_gap_in_PBEsol-1/2_in_eV": 4.16, "excess_of_the_least_direct_gap_over_the_band_gap_in_PBEsol-1/2_in_eV": 0.13}, "notes_on_the_results": {"notes": ["Band gap in PBEsol-1/2, by VASP, on the structure that r²SCAN gave: 4.16 eV, indirect, from K to Γ. The least direct gap is 4.29 eV, at M.", "In plain PBEsol, the valence top's projection on the atoms' orbitals is 99% O p. Half an electron was taken from O 2p.", "The radius was scanned on a coarser k-mesh, where plain PBEsol gives a gap of 2.63 eV. With O 2p's potential cut off at 1.06, 1.24 and 1.45 Å, the gap is 4.02, 4.16 and 4.00 eV, so 1.23 Å was taken, at the peak of a curve through those.", "With the correction, Se 4p holds 18% of the top on that mesh, short of the quarter from which a shell is corrected. Correcting it too, with a quarter of an electron from each bonded shell, would give 3.67 eV there, in place of 4.16. That threshold is only a convention, and a like crystal may fall on its other side.", "With the correction, the projection is 67% O p and 19% Se p at the valence top, and 83% Ta d at the conduction bottom.", "Band gap in r²SCAN itself, by our DFT code in the ground state: 3.16 eV, direct, at Γ."]}, "run_times": {"this_calculation": ["VASP, PBEsol-1/2 ground state and band-edge search, with the coarser runs that choose the correction (18 atoms, 48 k-points): 6.2 min on 16 vCPUs (AMD EPYC)."]}}